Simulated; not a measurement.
{"formula": "Ba2AuO3", "space_group": "Cmcm", "property": "refractive index and optical absorption", "method": {"name": "r²SCAN by independent particles, moved to HSE06's gap, without excitons, local fields, phonons or spin–orbit coupling", "program": "dft", "known_error": "In our tests on 54 crystals with direct gaps over 1.2 eV, it missed the refractive index measured below the gap by 3% on average, while Abbe numbers were about a quarter too high, and absorption near the edge was often only half the measured."}, "notes": ["If p, d or f levels of Au form a band edge, spin–orbit coupling mixes them, which can brighten a weak or forbidden transition, though not one that parity forbids, and can shrink the spread between polarisations.", "If this gap lies between the filled and the empty d levels of Au, excitations within that shell can absorb light far below it.", "The onsets share the error of HSE06's gap. In our one test on a compound with trivalent Cu, Ag or Au, the mixed-valent AgO, HSE06's gap was a few tenths of an eV narrower than the measured one, though it often overstates other metals' gaps between d levels.", "Coordinates of k are in the reciprocal axes of the conventional cell.", "The remaining notes are on the crystal's structure and ground state.", "In our tests on compounds of Rh, Ir, Pd, Pt or Au with oxygen or a halogen, the gap in r²SCAN was typically 30 to 50% narrower than HSE06's, which may itself be too wide."], "caution": "Some of these results are doubtful; see the notes after them.", "values": {"refractive_index_at_long_wavelengths": 2.19, "electronic_permittivity": 4.8, "refractive_index_at_589_nm": 2.29, "refractive_index_at_589_nm_by_polarisation": {"along a": 2.32, "along b": 2.3, "along c": 2.23}, "birefringence_at_long_wavelengths": 0.103, "birefringence_at_589_nm": 0.095, "abbe_number": 16, "onset_of_direct_absorption_at_1_per_μm_eV": 3.64, "onset_above_band_gap_eV": 0.29, "onset_of_direct_absorption_at_10_per_μm_eV": 3.86, "direct_absorption_at_589_nm_per_μm": 0, "efficiency_of_an_ideal_solar_cell_0.5_μm_thick_by_direct_absorption_percent": 0.8}, "structure": {"cell": {"a": 13.078, "b": 5.909, "c": 11.496}, "sites": [["Ba", "8e", 0.3554, 0, 0], ["Ba", "8g", 0.1449, 0.0725, 0.25], ["Au", "4a", 0, 0, 0], ["Au", "4c", 0, 0.6187, 0.25], ["O", "8e", 0.1559, 0, 0], ["O", "8f", 0, 0.2635, 0.109], ["O", "8g", 0.1566, 0.6043, 0.25]], "relaxed_in": "r²SCAN", "starting_structure": "a guess, made by putting other elements into another crystal's structure, and relaxing or resizing it with learned potentials"}, "ground_state": {"method": "r²SCAN", "program": "dft", "energy_above_hull_meV_per_atom": 0, "magnetic_order": "none"}, "notes_on_the_results": {"notes": ["Every transition is moved up by 1.01 eV, which makes the least direct gap 3.50 eV, as in HSE06. The band gap in HSE06 is 3.35 eV, and without phonons nothing is absorbed between the two.", "The transition across r²SCAN's least direct gap, at a point near k = (1, 0, 0.39), is weak: its Kane energy 2|p|²/m is 0.08 eV, as a mean over polarisations (0.23 along a, 0.00 along b and 0.00 along c). That is summed over the 2 transitions within about 0.03 eV of the lowest. The first transition at that point whose mean Kane energy is 1 eV or more lies 0.67 eV higher.", "Some polarisation reaches 1 per μm at 3.58 eV, and at 3.72 eV all of them do, a spread of 0.14 eV. By axis, it is first reached at 3.58 eV along a, 3.65 eV along b and 3.72 eV along c.", "Up to 11 eV, the mean ε₂, smoothed by 0.1 eV, has peaks of 5.9 at 4.2 eV, 3.6 at 5.2 eV, 5.0 at 6.4 eV and 4.3 at 9.0 eV.", "Spin–orbit coupling, which is left out, narrows the least direct gap by 0.15 eV, and may move the onsets by as much.", "In hindsight, the test on AgO probably shows no error of HSE06's."]}, "run_times": {"this_property": ["HSE06 single point with band energies (24 atoms, 24 k-points, bands at 7 k-points): 61 s on 16 vCPUs (AMD EPYC).", "r²SCAN single point with independent-particle optics, 2 runs (24 atoms, 48 k-points): 43 s (1 k-point for the optics, 78 empty bands) and 24 min (128 empty bands, k·p interpolation between the k-points) on 4 vCPUs (AMD EPYC).", "Together these used 1.9 vCPU-hours."]}}